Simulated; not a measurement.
{"formula": "KMgInP2", "space_group": "C2/m", "property": "refractive index and optical absorption", "method": {"name": "r²SCAN+rVV10 by independent particles, moved to HSE06's gap, without excitons, local fields, phonons or spin–orbit coupling", "program": "dft", "known_error": "In our tests on 54 crystals with direct gaps over 1.2 eV, it missed the refractive index measured below the gap by 3% on average, while Abbe numbers were about a quarter too high, and absorption near the edge was often only half the measured."}, "notes": ["The onsets share the error of HSE06's gap. In our tests on 150 semiconductors to which it gave 1 to 4 eV, HSE06 missed the measured gap by 0.3 eV on average, and was up to about 1 eV too narrow in ionic ones.", "The remaining notes are on the crystal's structure and ground state.", "The gap in r²SCAN+rVV10 is typically 20 to 30% too narrow, by our tests."], "caution": "Some of these results are doubtful; see the notes after them.", "structure": {"cell": {"a": 13.604, "b": 4.264, "c": 9.459, "beta": 98.44}, "sites": [["K", "4i", 0.1553, 0, 0.1572], ["Mg", "4i", 0.1824, 0, 0.5686], ["In", "4i", 0.45, 0, 0.309], ["P", "4i", 0.1246, 0, 0.8143], ["P", "4i", 0.3707, 0, 0.5667]], "relaxed_in": "r²SCAN+rVV10", "starting_structure": "a calculated one from the Alexandria database"}, "values": {"refractive_index_at_long_wavelengths": 2.61, "electronic_permittivity": 6.79, "refractive_index_at_589_nm": 3.01, "refractive_index_at_589_nm_by_polarisation": {"at 28° from c": 2.78, "at 37° from a": 3.04, "along b": 3.21}, "birefringence_at_long_wavelengths": 0.224, "birefringence_at_589_nm": 0.436, "abbe_number": null, "onset_of_direct_absorption_at_1_per_μm_eV": 1.87, "onset_above_band_gap_eV": 0.06, "onset_of_direct_absorption_at_10_per_μm_eV": 2.93, "direct_absorption_at_589_nm_per_μm": 3.5, "efficiency_of_an_ideal_solar_cell_0.5_μm_thick_by_direct_absorption_percent": 24.3}, "ground_state": {"method": "r²SCAN+rVV10", "program": "dft", "energy_above_hull_meV_per_atom": 37, "magnetic_order": "none"}, "notes_on_the_results": {"notes": ["Every transition is moved up by 0.38 eV, which makes the least direct gap 1.84 eV, as in HSE06. That is also its band gap, to within 0.02 eV.", "The transition across r²SCAN+rVV10's least direct gap, at Γ, is allowed: its Kane energy 2|p|²/m is 3.63 eV, as a mean over polarisations. That is summed over the 2 transitions within about 0.03 eV of the lowest.", "Some polarisation reaches 1 per μm at 1.85 eV, and at 2.16 eV all of them do, a spread of 0.31 eV. The first polarisation lies along b and the last nearly perpendicular to the ab plane, 90° apart.", "Up to 9 eV, the mean ε₂, smoothed by 0.1 eV, has a peak of 11 at 4.7 eV.", "Light of 589 nm lies above the direct gap, so the index there is the real part of a complex one, which we haven't tested and which can change fast with the wavelength. The mean index rises by 0.0711 from 656 to 486 nm, for an Abbe number of 28.3, which doesn't count, since the crystal absorbs at or near those wavelengths.", "Sunlight (AM1.5G) offers 19.2 mA/cm² above the band gap of 1.82 eV, of which a film 500 nm thick on a mirror, with no reflection at its front, absorbs 17.4. With only the radiative loss of a perfect absorber with that gap, a film's efficiency would be 24.3%."]}, "run_times": {"this_property": ["HSE06 single point with band energies (10 atoms, 60 k-points, bands at 5 k-points): 39 s on 16 vCPUs (Intel Xeon).", "r²SCAN+rVV10 single point with independent-particle optics (10 atoms, 60 k-points, 91 bands, k·p interpolation between the k-points): 57 s on 4 vCPUs (Intel Xeon).", "r²SCAN+rVV10 single point with independent-particle optics (10 atoms, 60 k-points, 1 k-point for the optics, 16 empty bands): 42 s on 4 vCPUs (Intel Xeon).", "Together these used 17 vCPU-minutes."]}}